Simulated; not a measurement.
{"formula": "Bi2TeS2", "space_group": "R-3m", "property": "refractive index and optical absorption", "method": {"name": "r²SCAN+rVV10 by independent particles, moved to HSE06's gap, without excitons, local fields, phonons or spin–orbit coupling", "program": "dft", "known_error": "In our test on PbTe, whose gap spin–orbit coupling nearly closes, this method falsely made it a solar cell of 28% efficiency."}, "notes": ["Local fields would lower the index and the absorption most for light polarised perpendicular to its layers. In our tests on four layered semiconductors, that index less the one within the layers was 0.2 to 0.6 too high, so a large birefringence may be half the real one, and a small one many times too small or of the wrong sign.", "The onsets share the error of HSE06's gap. In our tests on 56 compounds of Tl, Pb or Bi, HSE06 without spin–orbit coupling missed the measured gap by 0.5 eV on average, and was usually too wide.", "Coordinates of k are in the reciprocal axes of the conventional cell.", "The remaining notes are on the crystal's structure and ground state.", "The ground state's two gaps alone don't show whether spin–orbit coupling has inverted the bands.", "Without spin–orbit coupling, the gap in r²SCAN+rVV10 of a compound of Pb, Bi or Po can be far wider than the real one, as it is in PbTe and Bi₂Te₃.", "With spin–orbit coupling a gap in r²SCAN+rVV10 is usually too narrow, unless the bands are inverted, so it needn't be nearer the real one than the gap without."], "caution": "Some of these results are doubtful; see the notes after them.", "values": {"refractive_index_at_long_wavelengths": 4.01, "electronic_permittivity": 16.1, "refractive_index_at_589_nm": 6.27, "refractive_index_at_589_nm_by_polarisation": {"across c": 6.67, "along c": 5.4}, "birefringence_at_long_wavelengths": 0.253, "birefringence_at_589_nm": 1.272, "abbe_number": null, "onset_of_direct_absorption_at_1_per_μm_eV": 1.83, "onset_above_band_gap_eV": 0.1, "onset_of_direct_absorption_at_10_per_μm_eV": 2.0, "direct_absorption_at_589_nm_per_μm": 21, "efficiency_of_an_ideal_solar_cell_0.5_μm_thick_by_direct_absorption_percent": 24.7}, "structure": {"cell": {"a": 4.156, "c": 29.013}, "sites": [["Bi", "6c", 0, 0, 0.4077], ["Te", "3a", 0, 0, 0], ["S", "6c", 0, 0, 0.2127]], "relaxed_in": "r²SCAN+rVV10", "starting_structure": "a calculated one from the Open Quantum Materials Database"}, "ground_state": {"method": "r²SCAN+rVV10", "program": "dft", "energy_above_hull_meV_per_atom": 87, "magnetic_order": "none"}, "notes_on_the_results": {"notes": ["Spin–orbit coupling takes much of HSE06's gap, so this spectrum, which lacks it, may be far from the real one.", "Every transition is moved up by 0.33 eV, which makes the least direct gap 1.80 eV, as in HSE06. The band gap in HSE06 is 1.73 eV, and without phonons nothing is absorbed between the two.", "The transition across r²SCAN+rVV10's least direct gap, at a point near k = (0, 0.14, 1.27), is allowed: its Kane energy 2|p|²/m is 1.13 eV, as a mean over polarisations (0.46 across c and 2.5 along c).", "The polarisations' onsets lie close together: their spread, from where one reaches 1 per μm to where all do, is 0.05 eV.", "Up to 9 eV, the mean ε₂, smoothed, has peaks of 32 at 2.8 eV and 4.5 at 8.0 eV.", "Light of 589 nm lies above the direct gap, so the index there is the real part of a complex one, which we haven't tested and which can change fast with the wavelength. The mean index doesn't rise from 656 nm to 486, where it is 5.52 and 5.49, so it has no Abbe number.", "Sunlight (AM1.5G) offers 21.7 mA/cm² above the band gap of 1.73 eV, of which a film 500 nm thick on a mirror, with no reflection at its front, absorbs 18.8 by direct transitions. With only the radiative loss of a perfect absorber with that gap, a film's efficiency would be 24.7%.", "Spin–orbit coupling, which is left out, narrows the least direct gap by 1.30 eV, and may move the onsets by as much. A solar cell's efficiency could be far from this one."]}, "run_times": {"this_property": ["HSE06 single point with band energies (5 atoms, 121 k-points, bands at 10 k-points): 23 s on 16 vCPUs (AMD EPYC).", "r²SCAN+rVV10 single point with independent-particle optics, 2 runs (5 atoms, 121 k-points): 12 s (1 k-point for the optics, 9 empty bands) and 50 s (27 empty bands) on 4 vCPUs (AMD EPYC).", "Together these used 10 vCPU-minutes."]}}